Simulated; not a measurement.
{"formula": "C11H13NO3", "space_group": "P2_1", "property": "effective masses", "method": {"name": "r²SCAN+rVV10 without spin–orbit coupling or phonons, as the bare bands' conductivity masses, averaged over each edge's carriers at 300 K", "program": "The DFT code and BoltzTraP2 26.3.1"}, "notes": ["A carrier's mass is the harmonic mean over directions.", "The distance to the next band is the least at one k-point, among the states within 0.1 eV of the edge.", "A density-of-states mass gives the effective density of states at 300 K, and can lie under the conductivity mass where a band isn't parabolic.", "Values are capped at 50 mₑ. A heavier mass is only rough, and the interpolation's noise can make it far too light.", "Coordinates of k are in the reciprocal axes of the conventional cell.", "The remaining notes are on the crystal's structure and ground state.", "In a crystal of molecules, the gap in r²SCAN+rVV10 was typically 35 to 45% narrower than by G₀W₀ in our tests."], "values": {"electron_mass_mₑ": 15, "electron_masses_by_direction_mₑ": {"normal to the bc plane": 6.3, "along b": 38, "along c": "over 50"}, "electron_density_of_states_mass_mₑ": 14, "effective_density_of_conduction_states_at_300_K_per_cm3": 1.3e+21, "conduction_bottom_at": "near k = (0.5, 0.3, 0)", "distance_to_the_next_conduction_band_eV": 0.0, "hole_mass_mₑ": 7.0, "hole_masses_by_direction_mₑ": {"at 4° from the normal to the bc plane": 4.8, "along b": 5.5, "at 4° from c": 26}, "hole_density_of_states_mass_mₑ": 4.8, "effective_density_of_valence_states_at_300_K_per_cm3": 2.6e+20, "valence_top_at": "zone-boundary point k = (0, 0, 0.5)", "distance_to_the_next_valence_band_eV": 0.03}, "structure": {"cell": {"a": 5.472, "b": 7.65, "c": 12.255, "beta": 93.28}, "sites": [["C", "2a", 0.028, 0, 0.3262], ["C", "2a", 0.0417, 0.2029, 0.9421], ["C", "2a", 0.082, 0.217, 0.0548], ["C", "2a", 0.1746, 0.0584, 0.7157], ["C", "2a", 0.1827, 0.2482, 0.7507], ["C", "2a", 0.2113, 0.2719, 0.873], ["C", "2a", 0.2338, 0.1076, 0.3645], ["C", "2a", 0.2919, 0.2994, 0.0989], ["C", "2a", 0.3319, 0.3689, 0.458], ["C", "2a", 0.4179, 0.3583, 0.9175], ["C", "2a", 0.4587, 0.3712, 0.0302], ["H", "2a", 0.051, 0.6623, 0.8924], ["H", "2a", 0.0256, -0.0111, 0.7518], ["H", "2a", 0.1213, 0.6377, 0.0917], ["H", "2a", 0.1557, 0.5514, 0.6735], ["H", "2a", 0.1521, 0.0464, 0.6269], ["H", "2a", 0.2334, 0.4783, 0.4906], ["H", "2a", 0.3255, 0.3081, 0.1869], ["H", "2a", 0.3315, 0.3166, 0.7135], ["H", "2a", 0.3475, -0.0021, 0.7436], ["H", "2a", 0.4477, 0.3068, 0.5222], ["H", "2a", 0.3783, 0.9372, 0.9366], ["H", "2a", 0.444, 0.413, 0.3928], ["H", "2a", 0.4514, 0.9128, 0.1363], ["O", "2a", 0.1477, 0.2489, 0.4157], ["O", "2a", 0.2456, 0.7523, 0.2905], ["O", "2a", 0.4503, 0.0824, 0.3531], ["N", "2a", 0.0508, 0.8378, 0.2922]], "relaxed_in": "r²SCAN+rVV10", "starting_structure": "a measured one from the Crystallography Open Database"}, "ground_state": {"method": "r²SCAN+rVV10", "program": "dft", "energy_above_hull_meV_per_atom": 257, "magnetic_order": "none"}, "notes_on_the_results": {"notes": ["Electrons, whose edge lies at a point near k = (0.5, 0.3, 0): 6.35 mₑ normal to the bc plane, 38.1 along b and 80 along c, with a harmonic mean of 15.3. Their density-of-states mass, with all bands and valleys, is 14.0 mₑ. At the edge's own wavevector, the next band lies 0.03 eV higher. Among the states within 0.1 eV of the edge, that vertical distance falls to zero.", "The remaining notes are on the crystal's structure and ground state.", "Its volume ends 9% smaller than in the measured structure from which it began. The calculation leaves out thermal and zero-point expansion."], "on_the_method": {"known_error": "We have no test on crystals of molecules or on bands as narrow as its electrons' and holes', whose masses depend strongly on the functional, and whose real carriers often hop as small polarons."}}, "run_times": {"this_property": ["r²SCAN+rVV10 single point with band energies, 6 runs (56 atoms, 24 k-points): from 9 s (bands at 1 k-point) to 70 s (bands at 320 k-points) on 16 vCPUs (AMD EPYC), summing to 3.5 min.", "BoltzTraP2, band interpolation and Boltzmann transport (56 atoms, 8 bands, 210 irreducible k-points): 4 s on 4 vCPUs (Intel Xeon).", "Together these used 56 vCPU-minutes."]}}